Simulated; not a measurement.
{"conductor": "TiSi2 (C54)", "space_group": "Fddd", "boundary": "(011) twin boundary", "disorientation_deg": 88, "guest": "Ni in place of Si", "series": ["The resistance that guests add to the (011) twin boundary of TiSi2 (C54)", "The resistance that Ni adds to conductors' grain boundaries"], "method": "Landauer transmission at zero bias between two semi-infinite perfect crystals, from plane-wave PAW DFT in our DFT code, in r²SCAN, PBEsol and LAK (the meta-GGA of Lebeda, Aschebrock and Kümmel), all on one structure. The junction's potential comes from a slab of 98 atoms, with about 15 Å or more of each crystal, k-points that span 38 Å or more, a Gaussian smearing of 0.1 eV and no search for lower electronic states. Each crystal's potential comes from a bulk run of its own. The plane waves fade out smoothly around 480 eV in r²SCAN, 360 eV in PBEsol and 570 eV in LAK. The conductance per area, G, is averaged over the electrons' energies at 300 K, with the atoms at rest, and is summed over 1,423 inequivalent k-points in r²SCAN, which the program refined. With G₁ and G₂ the perfect crystals' ballistic conductances, the specific resistance is 1/G − (1/G₁ + 1/G₂)/2, a formula that takes the arriving electrons' directions to be randomised. 1 fΩ m² is 10⁻¹⁵ Ω m². Those sizes and methods are of the cell with 3.53 guests per nm². The clean boundary has the same cutoffs, in its own repeat.", "structure_found_by": "The clean boundary is flat, ordered and at 0 K. 1,394 trials on interatomic potentials, ranked by the learned potential PET-MAD, proposed its forms, at the crystal's own composition. r²SCAN relaxed the best in a periodic bicrystal, whose boundaries are about 12 Å apart, and this is the lowest that ended soundly, or the simplest that ties with it. It was then set between two perfect crystals at r²SCAN's lattice, which were held at the offset of that bicrystal's grains, and r²SCAN relaxed the 19 Å between them again, in a slab with about 7 Å or more of each. At 0.88 guests per nm², a learned potential proposed the guest's sites, r²SCAN relaxed 2 of them, and the lowest sound one was taken. Each denser cell starts from that site in a smaller repeat, with no new search, so it needn't be the lowest form at its coverage, and whether it would form wasn't calculated. Every cell was relaxed as a bicrystal with guests at one of its two boundaries, whose grains could part and slide, and then between perfect crystals as the clean one was. The guests are an ordered array, and not a random one. The dilute guest had no moment over 0.1 μB, so no cell has spin.", "tests": "On 15 ordered grain boundaries in 11 conductors, 25 Å of each crystal in the slab changed the resistance by at most 0.5%. Relaxing a region about 10 Å thicker around each of those boundaries changed its resistance by at most 2%. As a second code, SIESTA with TBtrans repeated 200 of our smaller ordered boundaries in PBEsol, on the same structures and by the same formula. Of those, 95 had a guest, and 183 were drawn at random. It gave no result on 2 more. Our DFT code's whole resistance differed from SIESTA's by a median 1.3%, and by at most 20%. In seven null tests, in which the guest was the host's own atom in a shaken supercell, the resistance came within 1.5% of the clean boundary's, and our margin for a real change is twice that. Without the refined run, what the guests add in the main method moved by a median 0.2% of the clean boundary's resistance, and by at most 3%, in 51 cells of 19 cases. A null test at copper's coherent twin was then 3.6% off, so without that run the margin is 7% at a boundary that reflects under a tenth.", "lab_check": "We found no usable measurement of what a known amount of an impurity adds to a boundary's resistance. On elemental metals' clean boundaries this method missed its lab check, as in earlier studies, since real polycrystals resisted up to several times as much.", "the_dilute_site": {"about": "In r²SCAN, PBEsol and RPBE, on r²SCAN's structures, scaled to each method's lattice, at a fixed length and at 0 K. A negative energy favours the boundary over the guest's lowest such site in the bulk. In 20 tests, twice the area moved such an energy by about 0.04 eV on average (3 to 6% of the mean size), and by 0.2 eV at most. The lab check above isn't of these energies.", "sort": "in place of Si", "distance_from_the_boundary's_plane_A": 1.18, "segregation_energy_eV": {"r²SCAN": -0.55, "PBEsol": -0.53, "RPBE": -0.49}}, "by_coverage": [{"guests_per_nm2": 0.88, "guests'_spacing_along_their_rows_and_between_those_A": [11.2, 10.1], "doubts": ["Some of these results are doubtful; see the notes after them."], "results": {"r²SCAN": {"specific_resistance_fOhm_m2": 1.14, "conductance_per_fOhm_m2": 0.3604, "perfect_crystal's_ballistic_conductance_per_fOhm_m2": 0.612, "percent_of_channels_reflected": 41.1, "program's_estimate_of_the_k_sum's_error_in_the_conductance_percent": 0.7}, "PBEsol": {"specific_resistance_fOhm_m2": 1.1, "conductance_per_fOhm_m2": 0.3653, "perfect_crystal's_ballistic_conductance_per_fOhm_m2": 0.611, "percent_of_channels_reflected": 40.2, "program's_estimate_of_the_k_sum's_error_in_the_conductance_percent": 0.7}, "LAK": {"specific_resistance_fOhm_m2": 1.12, "conductance_per_fOhm_m2": 0.3643, "perfect_crystal's_ballistic_conductance_per_fOhm_m2": 0.615, "percent_of_channels_reflected": 40.8, "program's_estimate_of_the_k_sum's_error_in_the_conductance_percent": 0.7}}, "clean_boundary's_specific_resistance_fOhm_m2": {"r²SCAN": 0.826, "PBEsol": 0.783, "LAK": 0.814}, "added_resistance_fOhm_m2": {"r²SCAN": 0.314, "PBEsol": 0.319, "LAK": 0.306}, "added_as_percent_of_the_clean": {"r²SCAN": 38, "PBEsol": 41, "LAK": 38}, "agreement": "All 3 methods with a value have it raise the resistance, by 38% to 41%.", "in_r²SCAN": {"guest's_neighbours_within_1.25_times_its_shortest_bonds_A": {"Si": [2.24, 2.39, 2.53, 2.59], "Ti": [2.53, 2.65, 2.7, 2.78, 2.84]}, "widening_over_the_clean_boundary_A": 0.0, "grains'_slide_from_the_start_A": 0.01, "largest_change_in_a_distance_under_3.5_A_from_the_start_A": 0.01, "guest's_Bader_charge_e": -0.63}, "notes_on_the_results": {"doubts": ["In r²SCAN and PBEsol and LAK this cell or the clean one lacks the second, refined self-consistent run, so their difference is less sure."]}}, {"guests_per_nm2": 3.53, "guests'_spacing_along_their_rows_and_between_those_A": [4.8, 5.9], "doubts": ["Some of these results are doubtful; see the notes after them."], "results": {"r²SCAN": {"specific_resistance_fOhm_m2": 1.96, "conductance_per_fOhm_m2": 0.2784, "perfect_crystal's_ballistic_conductance_per_fOhm_m2": 0.611, "percent_of_channels_reflected": 54.4, "program's_estimate_of_the_k_sum's_error_in_the_conductance_percent": 0.7}, "PBEsol": {"specific_resistance_fOhm_m2": 1.91, "conductance_per_fOhm_m2": 0.2815, "perfect_crystal's_ballistic_conductance_per_fOhm_m2": 0.611, "percent_of_channels_reflected": 53.9, "program's_estimate_of_the_k_sum's_error_in_the_conductance_percent": 0.7}, "LAK": {"specific_resistance_fOhm_m2": 1.94, "conductance_per_fOhm_m2": 0.2804, "perfect_crystal's_ballistic_conductance_per_fOhm_m2": 0.615, "percent_of_channels_reflected": 54.4, "program's_estimate_of_the_k_sum's_error_in_the_conductance_percent": 0.7}}, "clean_boundary's_specific_resistance_fOhm_m2": {"r²SCAN": 0.826, "PBEsol": 0.783, "LAK": 0.814}, "added_resistance_fOhm_m2": {"r²SCAN": 1.13, "PBEsol": 1.13, "LAK": 1.13}, "added_as_percent_of_the_clean": {"r²SCAN": 137, "PBEsol": 145, "LAK": 138}, "agreement": "All 3 methods with a value have it raise the resistance, by 137% to 145%.", "in_r²SCAN": {"guest's_neighbours_within_1.25_times_its_shortest_bonds_A": {"Si": [2.26, 2.37, 2.58, 2.75, 2.85], "Ti": [2.55, 2.64, 2.66, 2.77, 2.88]}, "widening_over_the_clean_boundary_A": -0.03, "grains'_slide_from_the_start_A": 0.12, "largest_change_in_a_distance_under_3.5_A_from_the_start_A": 0.11, "guest's_Bader_charge_e": -0.62}, "notes_on_the_results": {"doubts": ["In r²SCAN and PBEsol and LAK this cell or the clean one lacks the second, refined self-consistent run, so their difference is less sure."]}}], "the_boundary": {"about": "In r²SCAN, for the clean boundary in the periodic bicrystal. A bond joins unlike atoms within 3.47 Å. An atom is disturbed if its neighbours lie, as a root mean square, over a tenth of the shortest bond from their places in either grain.", "lattice_constants_A": [4.779, 8.228, 8.521], "energy_J_m2": 0.273, "excess_volume_A3_per_A2": 0.12, "repeat's_area_A2": 28.3, "the_boundary's_plane_is": "a mirror", "disturbed_atoms_per_nm2": 35.3, "net_bonds_missing_per_nm2": 0.0, "shortest_distances_A": {"bicrystal": {"Si–Si": 2.31, "Si–Ti": 2.48, "Ti–Ti": 3.18}, "bulk": {"Si–Si": 2.52, "Si–Ti": 2.55, "Ti–Ti": 3.19}}}, "structure_at_3.53_guests_per_nm2": {"guest's_place_among_the_atoms_between_counted_from_0": 16, "repeat_in_the_plane_A": [[4.7789, 0.0, 0.0], [0.0, 5.9227, 0.0]], "lower_crystal": {"fills_the_heights_below_A": 2.537, "vectors_A": [[-4.7789, 0.0, 0.0], [0.0, -5.9227, 0.0], [2.3894, 2.8576, 2.9596]], "atoms_A": [["Ti", 4.176, 1.484, 5.977], ["Ti", 2.981, 1.588, 3.017], ["Si", 1.786, 0.763, -0.904], ["Si", 1.786, 2.62, 1.02], ["Si", 2.981, -0.341, 1.02], ["Si", 2.981, 3.516, 5.015]]}, "atoms_between_A": [["Ti", 1.786, 4.548, 3.018], ["Ti", 2.983, 1.582, 3.016], ["Si", 4.178, 5.473, 3.977], ["Si", 0.589, 2.518, 3.984], ["Si", 2.982, 3.509, 5.018], ["Si", 1.779, 0.548, 5.007], ["Ti", 4.177, 1.486, 5.983], ["Ti", 0.586, 4.444, 5.987], ["Si", 2.985, 5.371, 6.918], ["Si", 1.787, 2.411, 6.923], ["Si", 0.585, 0.482, 7.992], ["Si", 4.17, 3.44, 8.057], ["Ti", 2.996, 1.363, 8.884], ["Ti", 1.784, 4.362, 8.886], ["Si", 4.176, 5.257, 9.951], ["Si", 0.686, 2.302, 10.017], ["Ni", 3.17, 3.255, 10.719], ["Si", 1.856, 0.247, 10.775], ["Ti", 0.716, 4.169, 11.912], ["Ti", 4.207, 1.152, 11.978], ["Si", 3.121, 3.268, 12.977], ["Si", 1.852, 0.272, 13.092], ["Si", 0.692, 2.278, 13.91], ["Si", 4.283, 5.206, 13.955], ["Ti", 1.898, 4.292, 14.934], ["Ti", 3.103, 1.349, 14.937], ["Si", 4.3, 3.368, 15.897], ["Si", 0.706, 0.4, 15.9], ["Si", 3.098, 5.324, 16.932], ["Si", 1.903, 2.364, 16.932], ["Ti", 4.294, 1.435, 17.891], ["Ti", 0.708, 4.395, 17.894], ["Si", 3.1, 3.465, 18.851], ["Si", 1.901, 0.503, 18.852], ["Si", 4.291, 5.428, 19.888], ["Si", 0.708, 2.466, 19.886], ["Ti", 3.098, 1.537, 20.85], ["Ti", 1.901, 4.498, 20.848]], "upper_crystal": {"fills_the_heights_above_A": 21.331, "vectors_A": [[4.7789, 0.0, 0.0], [0.0, 5.9227, 0.0], [-2.3894, -2.8576, 2.9596]], "atoms_A": [["Ti", 0.708, 4.395, 17.89], ["Ti", 1.903, 4.292, 14.931], ["Si", 3.098, 5.117, 11.009], ["Si", 3.098, 3.259, 12.933], ["Si", 1.903, 6.221, 12.933], ["Si", 1.903, 2.363, 16.928]]}}, "run_times": ["r²SCAN relaxation between two leads, in our DFT code (66 atoms): 9 s on one H200.", "r²SCAN relaxation of a bicrystal and its third vector, in our DFT code, 2 runs (192 atoms): 32 to 762 s each on 32 vCPUs (AMD EPYC, Intel Xeon).", "r²SCAN relaxation between two leads, in our DFT code (264 atoms): 21 s on one H100.", "r²SCAN transmission in our DFT code, 2 runs (98 to 392 atoms): 61 to 679 s each on one H100.", "PBEsol transmission in our DFT code (392 atoms): 457 s on one H100.", "LAK transmission in our DFT code (392 atoms): 779 s on one H100.", "PBEsol transmission in our DFT code, 2 runs (98 atoms): 577 to 613 s each on 32 vCPUs (AMD EPYC, Intel Xeon).", "LAK transmission in our DFT code, 2 runs (98 atoms): 1,517 to 5,453 s each on 32 vCPUs (Intel Xeon).", "r²SCAN relaxation of a bicrystal and its third vector, in our DFT code, 2 runs (48 atoms): 40 to 93 s each on 16 vCPUs (AMD EPYC, Intel Xeon).", "r²SCAN relaxation between two leads, in our DFT code (66 atoms): 89 s on 32 vCPUs (Intel Xeon).", "r²SCAN transmission in our DFT code (98 atoms): 1,661 s on 32 vCPUs (Intel Xeon)."]}